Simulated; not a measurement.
{"formula": "Ca2Au3Sn2", "space_group": "R-3m", "property": "Mössbauer parameters", "of": {"nucleus": "197Au"}, "method": {"name": "r²SCAN", "program": "dft", "known_error": "Those of linear gold(I) were 11 to 38% too small, and those of square-planar gold(III) up to 1.9 mm/s off, most of all where the measured one is near zero."}, "notes": ["Spin–orbit coupling is left out, which can move the gradients at and beside Au and Sn. In our tests it moved some heavy elements' by next to nothing, and Bi's in Bi₂Se₃ by over half.", "The line was fitted to shifts from −1.47 to +2.45 mm/s, so one outside that range may be further off."], "values": {"sites": {"Au1": {"isomer_shift_mm_per_s": null, "quadrupole_splitting_mm_per_s": 0.9, "Vzz_1e21_V_per_m2": 8.47, "asymmetry": 0, "Vzz_axis": "along c (along its bonds to Ca and Sn)"}, "Au2": {"isomer_shift_mm_per_s": null, "quadrupole_splitting_mm_per_s": 4.12, "Vzz_1e21_V_per_m2": 38.8, "asymmetry": 0, "Vzz_axis": "along c"}, "Au3": {"isomer_shift_mm_per_s": null, "quadrupole_splitting_mm_per_s": -1.17, "Vzz_1e21_V_per_m2": -11.0, "asymmetry": 0, "Vzz_axis": "along c (along its bonds to Ca and Sn)"}}}, "structure": {"cell": {"a": 4.804, "c": 48.054}, "sites": [["Ca", "3a", 0, 0, 0], ["Ca", "3b", 0, 0, 0.5], ["Ca", "6c", 0, 0, 0.0765], ["Au", "6c", 0, 0, 0.1405], ["Au", "6c", 0, 0, 0.2973], ["Au", "6c", 0, 0, 0.4348], ["Sn", "6c", 0, 0, 0.2069], ["Sn", "6c", 0, 0, 0.3747]], "relaxed_in": "r²SCAN", "starting_structure": "a calculated one, made by putting other elements into a structure from the Materials Project or the Crystallography Open Database and relaxing it with the learned potential PET-OMat"}, "ground_state": {"method": "r²SCAN", "program": "dft", "energy_above_hull_meV_per_atom": 8, "magnetic_order": "none"}, "notes_on_the_results": {"notes": ["The parameters are for atoms at rest. Velocities are for the γ ray of 77.3 keV. The splitting has the sign of eQVzz, for the ground level's tabulated quadrupole moment Q of +547 mb (Stone, IAEA, INDC(NDS)-0833, 2021). A site's number counts its element's sites in the structure's order.", "At Au1 the isomer shift comes out as +4.01 mm/s.", "At Au2 the isomer shift comes out as +3.69 mm/s.", "At Au3 the isomer shift comes out as +4.28 mm/s.", "By Löwdin's projections in the DFT code, Au1's d orbitals hold 9.68 electrons, and dxy + dx²−y² − (dxz + dyz)/2 − dz² is −0.02, with z along the axis of Vzz; Au2's d orbitals hold 9.68 electrons, and dxy + dx²−y² − (dxz + dyz)/2 − dz² is −0.08, with z along the axis of Vzz; Au3's d orbitals hold 9.68 electrons, and dxy + dx²−y² − (dxz + dyz)/2 − dz² is +0.01, with z along the axis of Vzz. These counts move charge from anions to cations, so they compare only between sites with like neighbours, and to about 0.03 electron. A positive imbalance makes Vzz more positive, but uneven p orbitals, which aren't counted, often outweigh it.", "The isomer shift is against a source in Pt, from the density at the nucleus by a straight line that is fitted to the measured shifts of 12 sites. It misses those by nearly a fifth of their range, so the shift isn't given as a value."]}, "run_times": {"this_property": ["r²SCAN single point with electric field gradients (14 atoms, 675 k-points): 2.5 min on 4 vCPUs (Intel Xeon).", "r²SCAN single point with electric field gradients on a coarser k-mesh as a check (14 atoms, 289 k-points): 52 s on 4 vCPUs (Intel Xeon).", "r²SCAN single point (14 atoms, 338 k-points): 18 s on 16 vCPUs (AMD EPYC).", "Together these used 18 vCPU-minutes."]}}